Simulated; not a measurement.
{"formula": "InGa5", "space_group": "P4/mmm", "property": "orbital make-up of the electronic states", "method": {"name": "r²SCAN, with Löwdin's projections of the states", "program": "our DFT code", "known_error": "In our tests on 61 crystals, our DFT code and VASP agreed within 0.05 eV on a centre and 1 point on a share nine times in ten, but another choice of orbitals often changes a share by 10 to 60% of itself, and typically moves a centre by 0.1 eV, or by 0.3 for an early metal's d and 0.7 for a metal's p."}, "notes": ["Our DFT code projects the states on free atoms' orbitals, made orthogonal by Löwdin's method, and our own script averages over energy, so counts and shares are approximate.", "A shell's centre is the mean energy of the middle 80% of its filled states, over all its element's atoms, and its marks are the means around their 10% and 90% points. Its count includes its share of the bonds, so a formally empty shell has one too.", "Energies are from the Fermi level, and states are counted down to −17 eV. A shell may have gaps between its marks, so its centre is a mean and needn't be a level. Weight in a distant band can pull a mark far out, and the centre too.", "Densities of states are of both spins, and are converged to about 5%, except beside narrow peaks and in dips. Those at the Fermi level are averaged over about 0.1 eV, so beside a steep edge they take in its tail.", "The rest of the states lies in shells that aren't named, such as most elements' outer s, or in no orbital, as between the atoms.", "These states are calculated without spin–orbit coupling, which would split In 5p."], "values": {"filled_shells": {"In 5s": {"electrons_per_atom": 1.2, "centre_eV": -4.67, "lower_mark_eV": -9.1, "upper_mark_eV": -1.0}, "In 5p": {"electrons_per_atom": 1.7, "centre_eV": -4.15, "lower_mark_eV": -8.9, "upper_mark_eV": -0.7}, "Ga 4s": {"electrons_per_atom": 1.3, "centre_eV": -5.07, "lower_mark_eV": -9.8, "upper_mark_eV": -1.0}, "Ga 4p": {"electrons_per_atom": 1.8, "centre_eV": -4.31, "lower_mark_eV": -9.2, "upper_mark_eV": -0.7}}, "states_at_the_fermi_level_per_eV_per_atom": 0.38, "mean_states_per_eV_per_atom_in_ranges_from_the_fermi_level": {"−1.5 to 0 eV": 0.38, "−0.3 to 0 eV": 0.39, "0 to 0.3 eV": 0.34, "0 to 1.5 eV": 0.39}, "shares_at_the_fermi_level_percent": {"Ga 4p": 56, "Ga 4s": 26, "In 5p": 10, "In 5s": 6, "the rest": 3}, "states_at_the_fermi_level_per_eV_per_atom_of_its_element": {"In 5s": 0.13, "In 5p": 0.22, "Ga 4s": 0.12, "Ga 4p": 0.25}}, "structure": {"cell": {"a": 3.076, "c": 12.223}, "sites": [["In", "1a", 0, 0, 0], ["Ga", "1d", 0.5, 0.5, 0.5], ["Ga", "2g", 0, 0, 0.3424], ["Ga", "2h", 0.5, 0.5, 0.1881]], "relaxed_in": "r²SCAN", "starting_structure": "a calculated one from the Alexandria database"}, "ground_state": {"method": "r²SCAN", "program": "our DFT code", "energy_above_hull_meV_per_atom": 135, "magnetic_order": "none"}, "notes_on_the_results": {"notes": ["Within 1.5 eV of the Fermi level the density of states, per eV and atom and averaged over about 0.1 eV, is highest (0.44) at +0.95 eV. Within 1.5 eV of the Fermi level it is lowest (0.33) at +0.15 eV."]}, "run_times": {"this_property": ["Our DFT code, r²SCAN single point with density of states (6 atoms, 432 k-points, 2,646-point k-mesh for the density of states): 41 s on 4 vCPUs (Intel Xeon)."]}}